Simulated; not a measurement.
{"formula": "Ca2LaZn2", "space_group": "P4/mbm", "property": "plasma frequency and Fermi velocity", "method": {"name": "r²SCAN", "program": "The DFT code and BoltzTraP2 26.3.1", "known_error": "In our tests on 28 metals, its plasma frequencies missed the measured ones by 13% in the median and were mostly too high, most of all in the magnets Fe and FeSn, at 1.7 and 2.6 times the measured."}, "notes": ["BoltzTraP2 interpolated the bands from 195 irreducible k-points. The sums over the Fermi surface are at 300 K, without spin–orbit coupling. The plasma frequency is Drude's, unscreened. All electrons are taken to have one mean free path λ, which isn't calculated. Correlations that make electrons heavier are left out."], "structure": {"cell": {"a": 7.594, "c": 4.99}, "sites": [["Ca", "4g", 0.17, 0.67, 0], ["La", "2b", 0, 0, 0.5], ["Zn", "4h", 0.386, 0.886, 0.5]], "relaxed_in": "r²SCAN", "starting_structure": "a calculated one from the Alexandria database"}, "values": {"plasma_frequency_eV": 3.23, "rms_fermi_velocity_1e5_m_per_s": 4.28, "resistivity_times_mean_free_path_1e-16_ohm_m2": 21.9, "lowest_plasma_frequency_eV": 2.89, "highest_plasma_frequency_eV": 3.38, "resistivity_times_mean_free_path_along_best_axis_1e-16_ohm_m2": 21.4, "resistivity_times_mean_free_path_along_worst_axis_1e-16_ohm_m2": 22.1}, "ground_state": {"method": "r²SCAN", "program": "dft", "energy_above_hull_meV_per_atom": 60, "magnetic_order": "none"}, "notes_on_the_results": {"notes": ["The plasma frequency is 3.38 eV in the ab plane and 2.89 along c, with a root mean square of 3.23. On their own k-mesh, these sums have 0.63 states per eV and atom at the Fermi level.", "The resistivity times λ is 22.1 × 10⁻¹⁶ Ω m² in the ab plane and 21.4 along c, with a harmonic mean of 21.9."]}, "run_times": {"this_property": ["r²SCAN single point with band energies (10 atoms, 160 k-points, bands at 36 k-points): 27 s on 4 vCPUs (Intel Xeon).", "r²SCAN single point with band energies, 4 runs (10 atoms, 160 k-points): from 15 s (bands at 195 k-points) to 29 s (bands at 320 k-points) on 16 vCPUs (Intel Xeon), summing to 85 s.", "BoltzTraP2, band interpolation and Boltzmann transport, 3 runs (10 atoms): from 3 s (8 bands, 84 irreducible k-points) to 4 s (8 bands, 36 irreducible k-points) on 4 vCPUs (AMD EPYC), summing to 10 s.", "Together these used 25 vCPU-minutes."]}}